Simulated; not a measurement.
{"formula": "C16H13ClO2S", "space_group": "P-1", "property": "spin–orbit splittings at the band edges", "method": {"name": "r²SCAN with spin–orbit coupling", "program": "dft", "known_error": "In our tests on 11 semiconductors with no atom heavier than tellurium, r²SCAN's split-off energies were typically 5% under the measured ones (in Carrier and Wei, arXiv:cond-mat/0403409), while its gaps are usually too narrow, and its spin splittings have had only one test against measurement (Sakano et al., arXiv:1205.3005)."}, "notes": ["The bands, and so the gap, were made self-consistent with spin–orbit coupling, with no atom moved.", "The crystal has an inversion, which with time reversal keeps every level twofold, so no band's spins are split.", "Coordinates of k are in the reciprocal axes of the conventional cell.", "The remaining notes are on the crystal's structure and ground state.", "In a crystal of molecules, the gap in r²SCAN+rVV10 was typically 35 to 45% narrower than by G₀W₀ in our tests."], "caution": "The crystal's structure or ground state is in some doubt; see the notes after the results.", "values": {"r²SCAN_gap_without_the_coupling_eV": 2.84, "r²SCAN_gap_with_the_coupling_eV": 2.84, "valence_top_at": "near k = (−0.25, 0.25, 0.5)", "conduction_bottom_at": "near k = (−0.19, 0.15, 0.27)", "valence_spin_splitting_meV": 0, "valence_spin_splitting_coefficient_α_eV_Å": 0, "conduction_spin_splitting_meV": 0, "conduction_spin_splitting_coefficient_α_eV_Å": 0}, "structure": {"cell": {"a": 8.394, "b": 7.443, "c": 10.994, "alpha": 90, "beta": 96.54, "gamma": 109.34}, "sites": [["C", "2i", -0.0142, 0.245, 0.4682], ["C", "2i", 0.0031, 0.2308, 0.2455], ["C", "2i", 0.0694, 0.8421, 0.8712], ["C", "2i", 0.0867, 0.8325, 0.6537], ["C", "2i", 0.0817, 0.7493, 0.4241], ["C", "2i", 0.0581, 0.3408, 0.6684], ["C", "2i", 0.0757, 0.3859, 0.7936], ["C", "2i", 0.2325, 0.9773, 0.8923], ["C", "2i", 0.248, 0.9718, 0.6743], ["C", "2i", 0.2031, 0.3881, 0.6072], ["C", "2i", 0.2395, 0.4768, 0.8498], ["C", "2i", 0.3101, 0.0487, 1.0197], ["C", "2i", 0.3203, 0.0416, 0.7919], ["C", "2i", 0.3195, 0.0395, 0.3364], ["C", "2i", 0.3662, 0.4789, 0.663], ["C", "2i", 0.3831, 0.5239, 0.7875], ["H", "2i", 0.0332, 0.644, 0.1562], ["H", "2i", -0.0005, 0.2113, 0.0514], ["H", "2i", 0.1266, 0.3418, 0.2593], ["H", "2i", 0.2388, 0.128, 0.0599], ["H", "2i", 0.2201, 1.0181, 0.2597], ["H", "2i", 0.3171, 0.0296, 0.5978], ["H", "2i", 0.3056, 0.1362, 0.4057], ["H", "2i", 0.4415, 0.1421, 1.0218], ["H", "2i", 0.3077, 0.9294, 0.0784], ["H", "2i", 0.4453, 0.1497, 0.8048], ["H", "2i", 0.4457, 0.0936, 0.3066], ["H", "2i", 0.4922, 0.4082, 0.1628], ["H", "2i", 0.5232, 0.4914, 0.3855], ["O", "2i", 0.1598, 0.3288, 0.4867], ["O", "2i", 0.3088, 0.6839, 0.301], ["S", "2i", 0.2987, 0.8122, 0.4026], ["Cl", "2i", 0.268, 0.5378, 1.006]], "relaxed_in": "r²SCAN+rVV10", "starting_structure": "a measured one from the Crystallography Open Database"}, "ground_state": {"method": "r²SCAN+rVV10", "program": "dft", "energy_above_hull_meV_per_atom": 219, "magnetic_order": "none"}, "notes_on_the_results": {"notes": ["Without the coupling, neither edge is a threefold level that lies clear of the other bands, so no split-off energy is given.", "The remaining notes are on the crystal's structure and ground state.", "The crystal's relaxation moved far from the starting structure.", "Its volume ends 6% smaller and its cell's b ends 8% shorter than in the measured structure from which it began. The calculation leaves out thermal and zero-point expansion."]}, "run_times": {"this_property": ["r²SCAN single point, 2 runs (66 atoms): 13 s (18 k-points) and 26 s (60 k-points) on 16 vCPUs (Intel Xeon).", "r²SCAN single point with band energies, 3 runs (66 atoms, 18 k-points): from 13 s (bands at 53 k-points) to 43 s (bands at 96 k-points) on 16 vCPUs, summing to 80 s.", "r²SCAN+SOC single point with band energies (66 atoms, 18 k-points, with a search for the band edges over many further k-points): 40 s on 16 vCPUs (Intel Xeon).", "Together these used 42 vCPU-minutes."]}}